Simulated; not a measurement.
{"series": "RhCp(CO)* → Rh(CO)* + (Cp)* (Cp is cyclopentadienyl, C5H5), on the clean faces of conductors", "what_changes": "the face", "about": "These values are gathered from the members' own records, and the series may have further members that aren't given here. A pair of members is compared in the methods that have both. The methods disagree on it if two put it in opposite orders, each by more than any stated margin, and it's otherwise too close to tell if one is within that margin. Signs are counted likewise. A percentage is null where the mean size is within the margin. Agreement between methods doesn't show that they're right.", "quantities": [{"quantity": "the reaction's energy, in eV", "methods_and_checks": ["Plane-wave PAW DFT. rev-vdW-DF2 made the structures and vibrations, from starts that learned potentials proposed, and r²SCAN+rVV10, optB88-vdW and RPBE are single points on those structures. optB88-vdW is close kin to rev-vdW-DF2, so their agreement shows little, and RPBE has no dispersion, so it binds large fragments too weakly. A star marks what is adsorbed. Each fragment is alone in its cell on a clean face, where a film that grows is crowded and rough. Energies are electronic, with no zero-point energy unless they say so. Against 9 binding energies of H, O and small molecules on Ru, Rh and Ir, derived from measurements, the mean absolute error was 0.33 eV (29% of the mean size) in rev-vdW-DF2, 0.49 (43%) in r²SCAN+rVV10, 0.33 (29%) in optB88-vdW and 0.29 (25%) in RPBE. In rev-vdW-DF2, all of them were too strong. RPBE's error is mostly that of NH₃ and two alkanes, which it binds too weakly or not at all. In rev-vdW-DF2, 7 differences between them of over 0.2 eV (0.61 on average) were 25% off, and 100% had the right sign. So rev-vdW-DF2 missed our pass mark (0.2 eV and 25%, with differences under 50% off and 85% right in sign). Trends between faces are barely tested. No measured case had a halogen, a precursor or a large ligand, or was on Mo or a compound. In all 26 whole reactions that were checked against tabulated enthalpies (of metal halides, carbonyls and RuO₄), all four methods put the way from the gaseous precursor to the film too far uphill, by a mean 1.6 to 1.9 eV a molecule (47% to 57% of the mean size). Their spread doesn't show this error, and how it's shared among the steps is unknown."], "members": [{"member": "MnP-type RhSi(011)", "rev-vdW-DF2": 0.29, "r²SCAN+rVV10": 0.39, "optB88-vdW": 0.19, "RPBE": 0.4}, {"member": "Rh(100)", "note": "RhCp(CO)* has a ligand that touches its Rh only by another atom than the usual C, which is 2.82 Å away. RhCp(CO)* has a ring that lies on the slab, and holds its Rh by only one carbon, so it's well on the way to splitting.", "rev-vdW-DF2": -0.29, "r²SCAN+rVV10": -0.25, "optB88-vdW": -0.32, "RPBE": -0.51}, {"member": "Rh(111)", "note": "RhCp(CO)* has a ring that lies on the slab, and holds its Rh by only one carbon, so it's well on the way to splitting.", "rev-vdW-DF2": -0.08, "r²SCAN+rVV10": -0.05, "optB88-vdW": -0.09, "RPBE": -0.21}, {"member": "Rh(211)", "note": "RhCp(CO)* has a ring that lies on the slab, and holds its Rh by only one carbon, so it's well on the way to splitting.", "rev-vdW-DF2": 0.0, "r²SCAN+rVV10": 0.03, "optB88-vdW": 0.03, "RPBE": -0.04}, {"member": "RhAl(110)", "rev-vdW-DF2": 0.64, "r²SCAN+rVV10": 0.68, "optB88-vdW": 0.64, "RPBE": 0.77}], "agreement": {"margin": 0.05, "all methods but RPBE": {"on_each_member's_sign": {"agree": 3, "disagree": 0, "too_close_to_tell": 2}, "on_each_pair's_order": {"agree": 10, "disagree": 0}}, "all methods": {"on_each_member's_sign": {"agree": 3, "disagree": 0, "too_close_to_tell": 2}, "on_each_pair's_order": {"agree": 10, "disagree": 0}}, "r²SCAN+rVV10 against rev-vdW-DF2": {"on_each_member's_sign": {"agree": 3, "disagree": 0, "too_close_to_tell": 2}, "on_each_pair's_order": {"agree": 10, "disagree": 0}, "mean_difference": 0.048, "mean_absolute_difference_as_percent_of_the_mean_size": 18.5, "mean_absolute_difference_in_changes_between_members_as_percent_of_their_mean_size": 6.7}, "optB88-vdW against rev-vdW-DF2": {"on_each_member's_sign": {"agree": 4, "disagree": 0, "too_close_to_tell": 1}, "on_each_pair's_order": {"agree": 10, "disagree": 0}, "mean_difference": -0.022, "mean_absolute_difference_as_percent_of_the_mean_size": 13.1, "mean_absolute_difference_in_changes_between_members_as_percent_of_their_mean_size": 13.0}, "RPBE against rev-vdW-DF2": {"on_each_member's_sign": {"agree": 4, "disagree": 0, "too_close_to_tell": 1}, "on_each_pair's_order": {"agree": 10, "disagree": 0}, "mean_difference": -0.03, "mean_absolute_difference_as_percent_of_the_mean_size": 48.5, "mean_absolute_difference_in_changes_between_members_as_percent_of_their_mean_size": 42.2}}}, {"quantity": "the barrier, as the rise from the reactants to the highest of them, the top and the products, in eV", "methods_and_checks": ["Plane-wave PAW DFT. rev-vdW-DF2 made the structures and vibrations, from starts that learned potentials proposed, and r²SCAN+rVV10, optB88-vdW and RPBE are single points on those structures. optB88-vdW is close kin to rev-vdW-DF2, so their agreement shows little, and RPBE has no dispersion, so it binds large fragments too weakly. A star marks what is adsorbed. Each fragment is alone in its cell on a clean face, where a film that grows is crowded and rough. Energies are electronic, with no zero-point energy unless they say so. Against 15 barriers of small molecules on Ru, Rh, Ir and NiAl, derived from measurements (three are those of functionals that match molecular beams, one of them RPBE), the mean absolute error was 0.41 eV (46% of the mean size) in rev-vdW-DF2, 0.50 (55%) in r²SCAN+rVV10, 0.35 (39%) in optB88-vdW and 0.16 (18%) in RPBE. On average rev-vdW-DF2 put the 7 from the gas 0.56 eV (77%) too low, the 5 splittings on the surface 0.29 eV (31%) too low and the 3 recombinations 0.28 eV (22%) too high. In rev-vdW-DF2, 29 differences between them of over 0.2 eV (0.87 on average) were 58% off, and 86% had the right sign. So rev-vdW-DF2 missed our pass mark (0.2 eV and 25%, with differences under 50% off and 85% right in sign). RPBE met it. Trends between faces are barely tested. No measured case had a halogen, a precursor or a large ligand, or was on Mo or a silicide. In all 26 whole reactions that were checked against tabulated enthalpies (of metal halides, carbonyls and RuO₄), all four methods put the way from the gaseous precursor to the film too far uphill, by a mean 1.6 to 1.9 eV a molecule (47% to 57% of the mean size). Their spread doesn't show this error, and how it's shared among the steps is unknown."], "members": [{"member": "MnP-type RhSi(011)", "note": "The reactants are still whole on both sides of this saddle, so it only changes how they're bound. ", "rev-vdW-DF2": 1.2, "r²SCAN+rVV10": 1.35, "optB88-vdW": 1.23, "RPBE": 1.61}, {"member": "Rh(100)", "note": "RhCp(CO)* has a ligand that touches its Rh only by another atom than the usual C, which is 2.82 Å away. RhCp(CO)* has a ring that lies on the slab, and holds its Rh by only one carbon, so it's well on the way to splitting.", "rev-vdW-DF2": 0.58, "r²SCAN+rVV10": 0.63, "optB88-vdW": 0.53, "RPBE": 0.45}, {"member": "Rh(111)", "note": "The reactants are still whole on both sides of this saddle, so it only changes how they're bound. RhCp(CO)* has a ring that lies on the slab, and holds its Rh by only one carbon, so it's well on the way to splitting.", "rev-vdW-DF2": 0.7, "r²SCAN+rVV10": 0.82, "optB88-vdW": 0.61, "RPBE": 0.36}, {"member": "Rh(211)", "note": "RhCp(CO)* has a ring that lies on the slab, and holds its Rh by only one carbon, so it's well on the way to splitting. On a rigid slab the saddle has no imaginary mode, so its lowest one is left out of the rates.", "rev-vdW-DF2": 0.36, "r²SCAN+rVV10": 0.41, "optB88-vdW": 0.38, "RPBE": 0.49}, {"member": "RhAl(110)", "rev-vdW-DF2": 0.88, "r²SCAN+rVV10": 0.94, "optB88-vdW": 0.82, "RPBE": 1.07}], "agreement": {"margin": 0.05, "all methods but RPBE": {"on_each_member's_sign": {"agree": 5, "disagree": 0}, "on_each_pair's_order": {"agree": 10, "disagree": 0}}, "all methods": {"on_each_member's_sign": {"agree": 5, "disagree": 0}, "on_each_pair's_order": {"agree": 7, "disagree": 2, "too_close_to_tell": 1}}, "r²SCAN+rVV10 against rev-vdW-DF2": {"on_each_member's_sign": {"agree": 5, "disagree": 0}, "on_each_pair's_order": {"agree": 10, "disagree": 0}, "mean_difference": 0.086, "mean_absolute_difference_as_percent_of_the_mean_size": 11.6, "mean_absolute_difference_in_changes_between_members_as_percent_of_their_mean_size": 13.6}, "optB88-vdW against rev-vdW-DF2": {"on_each_member's_sign": {"agree": 5, "disagree": 0}, "on_each_pair's_order": {"agree": 10, "disagree": 0}, "mean_difference": -0.03, "mean_absolute_difference_as_percent_of_the_mean_size": 6.7, "mean_absolute_difference_in_changes_between_members_as_percent_of_their_mean_size": 16.2}, "RPBE against rev-vdW-DF2": {"on_each_member's_sign": {"agree": 5, "disagree": 0}, "on_each_pair's_order": {"agree": 7, "disagree": 2, "too_close_to_tell": 1}, "mean_difference": 0.052, "mean_absolute_difference_as_percent_of_the_mean_size": 32.3, "mean_absolute_difference_in_changes_between_members_as_percent_of_their_mean_size": 91.9}}}]}